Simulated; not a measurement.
{"formula": "SiNCl", "space_group": "Pca2_1", "property": "effective masses", "method": {"name": "r²SCAN+rVV10 without spin–orbit coupling or phonons, as the bare bands' conductivity masses, averaged over each edge's carriers at 300 K", "program": "The DFT code and BoltzTraP2 26.3.1", "known_error": "We have no test on bands as narrow as its holes', whose masses depend strongly on the functional, and whose real carriers often hop as small polarons, while in our tests the electrons' masses of 12 semiconductors were 8% off HSE06's."}, "notes": ["The layers lie in the ac plane.", "A carrier's mass is the harmonic mean over directions.", "The distance to the next band is the least at one k-point, among the states within 0.1 eV of the edge.", "Coordinates of k are in the reciprocal axes of the conventional cell.", "The remaining notes are on the crystal's structure and ground state.", "The gap in r²SCAN+rVV10 is typically 20 to 30% too narrow, by our tests."], "values": {"electron_mass_mₑ": 0.78, "electron_masses_by_direction_mₑ": {"along c": 0.54, "along b": 0.8, "along a": 1.4}, "electron_mass_within_layers_mₑ": 0.77, "electron_density_of_states_mass_mₑ": 0.83, "effective_density_of_conduction_states_at_300_K_per_cm3": 1.9e+19, "conduction_bottom_at": "zone-boundary point k = (0, 0.5, 0)", "distance_to_the_next_conduction_band_eV": 0.34, "hole_mass_mₑ": 3.9, "hole_masses_by_direction_mₑ": {"along b": 3.0, "along a": 3.7, "along c": 6.0}, "hole_mass_within_layers_mₑ": 4.6, "hole_density_of_states_mass_mₑ": 3.9, "effective_density_of_valence_states_at_300_K_per_cm3": 2e+20, "valence_top_at": "Γ", "distance_to_the_next_valence_band_eV": 0.12}, "structure": {"cell": {"a": 5.461, "b": 7.861, "c": 4.856}, "sites": [["Si", "4a", 0.0957, 0.0847, 0], ["N", "4a", 0.1263, 0.04, 0.3456], ["Cl", "4a", 0.007, 0.3328, 0.9377]], "relaxed_in": "r²SCAN+rVV10", "starting_structure": "a calculated one from the Alexandria database"}, "ground_state": {"method": "r²SCAN+rVV10", "program": "dft", "energy_above_hull_meV_per_atom": 0, "magnetic_order": "none"}, "run_times": {"this_property": ["r²SCAN+rVV10 single point with band energies, 6 runs (12 atoms, 48 k-points): from 8 s (bands at 56 k-points) to 23 s (bands at 272 k-points) on 16 vCPUs (Intel Xeon), summing to 94 s.", "BoltzTraP2, band interpolation and Boltzmann transport (12 atoms, 6 bands, 761 irreducible k-points): 23 s on 4 vCPUs (Intel Xeon).", "Together these used 27 vCPU-minutes."]}}